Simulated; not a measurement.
{"formula": "SrCu2GeS4", "space_group": "P3_221", "property": "large polarons", "method": {"name": "r²SCAN, by Fröhlich's model and Feynman's solution of it, from the band masses, the Born charges and the vibrations at Γ", "program": "our DFT code", "known_error": "In our tests on six simple semiconductors and halides, the electrons' coupling lay within 20% of the value that follows from measurements in five (listed by Devreese, arXiv:cond-mat/0004497) and was half of it in CuCl (whose measured phonon we took from memory), and holes, edges of d or f bands and compounds of Pb, Bi or Po weren't tested."}, "notes": ["Masses are in electron masses, at the polar phonons' energy from each band edge, and α is the Fröhlich coupling. The model leaves out short-range forces, which can trap a carrier whatever its α.", "Here k is in the reciprocal vectors of the cell that is given.", "The remaining notes are on the crystal's structure and ground state.", "r²SCAN puts Cu's and Ag's filled d levels too high, so such a compound's gap is typically 0.6 to 1.1 eV too narrow, and can close."], "values": {"electron_frohlich_coupling": null, "electron_polaron_binding_meV": null, "electron_polaron_mass_m_e": null, "hole_frohlich_coupling": 1.11, "hole_polaron_binding_meV": 30, "hole_polaron_mass_m_e": 1.2, "mean_longitudinal_polar_phonon_meV": 27}, "structure": {"cell": {"a": 6.138, "c": 15.208}, "sites": [["Sr", "3a", 0.4454, 0, "2/3"], ["Cu", "6c", 0.0752, 0.4237, 0.5782], ["Ge", "3b", 0.2854, 0, "1/6"], ["S", "6c", 0.0371, 0.5277, 0.948], ["S", "6c", 0.1022, 0.7674, 0.5022]], "relaxed_in": "r²SCAN", "starting_structure": "a measured one from the Crystallography Open Database"}, "ground_state": {"method": "r²SCAN", "program": "our DFT code", "energy_above_hull_meV_per_atom": 0, "magnetic_order": "none"}, "notes_on_the_results": {"notes": ["ε∞ is 6.95 and ε₀ is 10.9, and 1/ε∞ − 1/ε₀, as a mean over directions, is 0.0523. The longitudinal polar modes that screen most lie between 14 and 51 meV. One mean stands for them only roughly.", "Electrons, at K: the conductivity mass is 0.68, and α uses ⟨√m⟩² = 0.66. Summed over the polar modes, α is 0.98, and with a mean phonon of 27 meV the length √(ħ/2mω) is 14.7 Å. The polaron is bound by 26.8 meV, and its mass is 0.81. None of these numbers for the electrons counts as a value, since in r²SCAN another valley at Γ, or a flat stretch of the band, lies within 0.05 eV of their edge, and the model leaves that out.", "Holes, at a point near k = (0, 0, 0.17): the conductivity mass is 0.92, and α uses ⟨√m⟩² = 0.85. Summed over the polar modes, α is 1.11, and with a mean phonon of 27 meV the length √(ħ/2mω) is 12.9 Å. The polaron is bound by 30.5 meV, and its mass is 1.2. With the band's anisotropy, the coupling adds to the polaron's mass, to first order, as α = 1.32 would in a round band. By direction and band, the masses run from about 0.58 to 5.9 or more, so one mass stands for them only roughly. The band is no ellipsoid, and by a rough estimate its warping could change the polaron's mass by a tenth to a fifth.", "Each band within 0.12 eV of an edge is calculated out to 0.4 Å⁻¹ from it, and interpolated smoothly between the calculated directions. The conductivity mass is from the carriers' mean squared speed in those bands, by Boltzmann's weights. Their kT is set to two fifths of the phonons' energy, so that a parabolic band's current would be carried at that energy.", "For the coupling and the range of masses, a band is taken as a parabola in each direction, which understates α and the polaron's mass where it flattens further out. Where it doesn't reach the phonons' energy, the parabola is fitted where it comes nearest to that, and is rough. In the coupling, a split-off band counts by its Boltzmann factor at 300 K, or is left out if it's over 0.04 eV away and flat in some direction. A polaron's mass is the conductivity mass times the factor that Feynman's whole solution gives for the ellipsoid that best fits its band.", "The remaining notes are on the crystal's structure and ground state.", "The crystal's relaxation began in space group P3_2 with 24 atoms in the primitive cell, and ended within 0.03 Å of the higher symmetry of space group P3_221.", "An estimate puts this formula's other structure higher. It rests on a stored DFT result in ABINIT's r²SCAN, shifted by a fit to the scale of our DFT code's r²SCAN. Only the shift depends on a structure that a learned potential relaxed."]}, "run_times": {"this_property": ["Our DFT code, r²SCAN DFPT Γ-point phonons, permittivity and Born charges with their ground state (24 atoms, 36 k-points, further k-points of its own for the field's response): 4.0 min on 16 vCPUs (Intel Xeon).", "Our DFT code, r²SCAN single point with band energies, 2 runs (24 atoms, 32 k-points): 62 s (bands at 134 k-points) and 64 s (bands at 133 k-points) on 16 vCPUs (AMD EPYC).", "Our DFT code, r²SCAN single point with band energies, 3 runs (24 atoms, 32 k-points): from 19 s (bands at 1 k-point) to 29 s (bands at 4 k-points) on 4 vCPUs (AMD EPYC), summing to 74 s.", "Together these used 1.7 vCPU-hours."]}}